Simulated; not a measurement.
{"formula": "Ga3V8Mo4S24", "space_group": "P1", "property": "Bader charges", "method": {"name": "r²SCAN, with Bader's analysis of the density", "program": "our DFT code", "known_error": "In our tests on over 100 crystals, our DFT code's and VASP's mean charges of an element differed by 0.01 e in the median, and by about 0.3 e at most, in perchlorates, where our DFT code's match a calculation with all the electrons."}, "notes": ["Sites are numbered by element in the order of the structure's list, and are given only where an element's atoms differ by 0.05 e or more.", "A Bader charge is not an oxidation state: in a salt it's usually smaller, and in an alloy it also counts how the atoms share the space.", "Our own script averages the atoms' charges, and gives any maximum of the density on a bond between two like atoms of a non-metal or metalloid to those atoms.", "The remaining notes are on the crystal's structure and ground state.", "r²SCAN can choose the wrong magnetic order, or give one to a crystal that really has none."], "caution": "The crystal's structure or ground state is in some doubt; see the notes after the results.", "structure": {"cell": {"a": 6.846, "b": 9.728, "c": 11.918, "alpha": 113.5, "beta": 106.23, "gamma": 91.01}, "sites": [["Ga", "1a", 0, 0, 0], ["Ga", "1a", 0.3337, 0.33, 0.6655], ["Ga", "1a", 0.6653, 0.6653, 0.3324], ["V", "1a", 0.0733, 0.4641, 0.1417], ["V", "1a", 0.1182, 0.9339, 0.6667], ["V", "1a", 0.2525, 0.6462, 0.5206], ["V", "1a", 0.4534, 0.2721, 0.3315], ["V", "1a", 0.5974, 0.9874, 0.1895], ["V", "1a", 0.7406, 0.129, 0.4748], ["V", "1a", 0.7872, 0.6066, 0.9986], ["V", "1a", 0.932, 0.3221, 0.8559], ["Mo", "1a", 0.1897, 0.5943, 0.9984], ["Mo", "1a", 0.3968, 0.7967, 0.8008], ["Mo", "1a", 0.5328, 0.93, 0.6686], ["Mo", "1a", 0.8559, 0.2586, 0.3312], ["S", "1a", 0.0596, 0.1932, 0.6654], ["S", "1a", 0.0623, 0.6985, 0.6624], ["S", "1a", 0.0704, 0.7108, 0.1753], ["S", "1a", 0.0826, 0.2217, 0.1807], ["S", "1a", 0.234, 0.3697, 0.4829], ["S", "1a", 0.2378, 0.8696, 0.4934], ["S", "1a", 0.2486, 0.3588, 0.9993], ["S", "1a", 0.264, 0.8597, 0.999], ["S", "1a", 0.3909, 0.527, 0.3316], ["S", "1a", 0.4089, 0.0511, 0.8401], ["S", "1a", 0.4132, 0.037, 0.3321], ["S", "1a", 0.4162, 0.5541, 0.8459], ["S", "1a", 0.5602, 0.2, 0.1545], ["S", "1a", 0.5671, 0.7066, 0.1501], ["S", "1a", 0.5849, 0.692, 0.6606], ["S", "1a", 0.6013, 0.1927, 0.666], ["S", "1a", 0.7245, 0.8616, 0.998], ["S", "1a", 0.7366, 0.3752, 0.5079], ["S", "1a", 0.7469, 0.3717, 0.9985], ["S", "1a", 0.7526, 0.8881, 0.5138], ["S", "1a", 0.8934, 0.5349, 0.8216], ["S", "1a", 0.9052, 0.0422, 0.8186], ["S", "1a", 0.9148, 0.0226, 0.3318], ["S", "1a", 0.9282, 0.5235, 0.3305]], "relaxed_in": "r²SCAN", "starting_structure": "a calculated one from the Materials Project"}, "values": {"mean_charges_e": {"Ga": 1.31, "V": 1.49, "Mo": 1.27, "S": -0.87}, "charges_of_unlike_sites_e": {"Mo1": 1.22, "Mo2": 1.31, "Mo3": 1.32, "Mo4": 1.22, "S1": -0.96, "S2": -0.83, "S3": -0.81, "S4": -0.93, "S5": -0.94, "S6": -0.82, "S7": -0.8, "S8": -0.92, "S9": -0.97, "S10": -0.75, "S11": -0.87, "S12": -0.91, "S13": -0.81, "S14": -0.93, "S15": -0.75, "S16": -0.92, "S17": -0.95, "S18": -0.8, "S19": -0.86, "S20": -0.92, "S21": -0.81, "S22": -0.93, "S23": -0.81, "S24": -0.94}, "mean_basin_volumes_Å3": {"Ga": 12.5, "V": 9.1, "Mo": 13.1, "S": 22.0}}, "ground_state": {"method": "r²SCAN", "program": "our DFT code", "energy_above_hull_meV_per_atom": 25, "magnetic_order": "ferrimagnetic", "kind_of_order_is_decided_in_this_method": false}, "notes_on_the_results": {"notes": ["The remaining notes are on the crystal's structure and ground state.", "The magnetic order is undecided, since the lowest states are too close to rank with confidence.", "Without a U, the gap in r²SCAN of a compound with moments on an open d shell can be several times too narrow."]}, "run_times": {"this_property": ["Our DFT code, r²SCAN single point with Bader charges (39 atoms, 96 k-points, spin-polarised): 5.0 min on 16 vCPUs (AMD EPYC)."]}}